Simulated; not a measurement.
{"property": "core-level binding energies and their shifts (XPS)", "surface": "amorphous HfO₂ with 6.7 OH per nm²", "species": "Al(NMe2)3 (tris(dimethylamido)aluminium), after a reaction on the surface. It has become C6H19AlN3 (with H from the slab, bonded to the surface's Hf and O). Within the slab 1 Hf–O and 1 O–H bonds opened.", "structure_from": "r²SCAN+rVV10 in our DFT code relaxed it, after a search with a learned potential. That search was for the whole adsorbate and met this product on the way, so other products may lie lower, and the barrier to it wasn't calculated. In that functional it lies at -2.99 eV from the clean slab and the free adsorbate.", "series": ["Core levels of the products of the adsorption of compounds of Al on amorphous HfO₂ with 6.7 OH per nm², changing the ligands", "Core levels of the products of the adsorption of Al(NMe2)3 on hydroxylated amorphous oxides, changing the oxide"], "slab": "The slab was cut from a glass that the learned potential PET-MAD-S 1.6 quenched from the melt, and that r²SCAN+rVV10 relaxed to zero stress. Its lower part is held, and carries three split water molecules. That potential placed the water, and annealed the slab, and r²SCAN+rVV10 then chose among several forms. Here its cell has 63 O, 28 Hf, 32 H, Al, 6 C and 3 N in all, on 1.19 nm², which makes 0.84 of the added species per nm². This is one patch of 1.2 nm² of one glass, whose sites differ from each other and from other patches'.", "definition": "A binding energy is the energy that takes one electron out of that atom's core shell, with the other electrons relaxed and the nuclei held, as in the main line of an X-ray photoelectron spectrum (XPS). It counts from the clean face's vacuum level, with the substrate's own lines held where they are on the clean face, as spectra are aligned in practice. A measured spectrum counts from the sample's Fermi level, and so lies several eV lower, so it's the distances between the lines here, the substrate's included, that compare with one. A shift is this line less the other, so that a positive one is a higher binding energy. Its initial-state part is the change in the depth of the shell's Kohn–Sham level without a hole, and its final-state part is the rest, which is negative where the hole is better screened. Satellites, multiplets and vibrations are left out.", "method": "Plane-wave PAW DFT in VASP 6.6.1, in r²SCAN, HSE06 and PBEsol, all on that one structure, with a cutoff of 450 eV, real-space projectors, Gaussian smearing of 0.05 eV, the Γ point, and the Coulomb kernel cut off across the vacuum. The PAW files are O, Hf_sv_GW, H, Al_GW, C and N_GW. Each energy is the difference of two self-consistent total energies, with and without the hole (ΔSCF). The hole is spherical and has no spin, and the rest of the core is frozen. The runs have no spin. The electron leaves the slab. Our own classical correction turns the thin slab, with a hole in every cell, into a thick solid with one hole. It treats the hole as a charge in a layered dielectric (after Komsa and Pasquarello, Phys. Rev. Lett. 110, 095505, 2013), whose permittivity is the slab's own answer to a field in r²SCAN. With a hole the bands' fillings are held, with few or no empty bands, so VASP's warnings of too few bands and of their order are expected. The energy is minimised until a step gains under 3 meV, or for at most 16 steps (twice, if those still gain over 30), in PBEsol from the ground state's orbitals, and then in each other functional from the last one's. That aims at the state which grows out of the ground state, though where the hole pulls an empty level down, electrons can drift into it. Charges are Bader's, from critic2, and count the hole's own. They're only a rough guide to a shift, since a hole makes its atom's basin swell, and the border between two atoms of one element moves easily. So a species' gain of Bader electrons overstates what the hole draws from the slab, most of all where its atom is bonded to the surface. A bond here is a distance within about 0.4 Å of the sum of two covalent radii. For H that is 0.3 Å, so a line's fragment may be named without an H that bridges to the surface.", "scale": "The calculation gives only differences, so each functional is made to match one measured line of each element, which no shift depends on: Al 2p3/2 at 72.7 eV from the Fermi level in aluminium (as given by Preobrajenski et al., 2021), with HSE06 made to match r²SCAN on AlCl3 gas instead; N 1s at 405.52 eV in NH3 gas (as given by Jana and Herbert, 2023); C 1s at 290.84 eV in CH4 gas (as given by Wang and Chong, 2025); Hf 4f7/2 at 14.2 eV from the Fermi level in hafnium (as given by the X-Ray Data Booklet), with HSE06 made to match r²SCAN on HfCl4 gas instead; O 1s at 539.9 eV in H2O gas (as given by Ozaki et al., 2016). ", "known_errors": "Our lab check was on OH, water and small molecules on oxides, half of them on TiO₂. r²SCAN missed 14 measured shifts between two lines of one element in one sample by 0.30 eV on average, or 11% of their mean size (HSE06 by 0.31 eV and PBEsol by 0.29 eV), and by 1.1 at most, and had the right sign in 14 of the 14 of 0.2 eV or more. It missed 4 distances between lines of unlike elements by 0.34 eV on average, or 0.16% (HSE06 by 0.26 eV and PBEsol by 0.53 eV), and by 0.5 at most. That met our own marks. It had no case like this one, with such a species on this sort of substrate, so these values' errors may be larger. A transition metal's own line in a compound is less sure: r²SCAN missed 6 measured shifts of Ti, Cr, Fe and Co between gases by 0.45 eV on average, or 18% (HSE06 by 0.30 eV). The scale of Al and Hf is set in a metallic crystal, and carries over to other materials less well. On such scales r²SCAN's binding energies of gases were off from measurements by -0.1 to +0.1 eV for Sn, -1.2 to -0.3 eV for Ti, -1.1 to -0.3 eV for Cr, +0.3 to +0.4 eV for Fe and +0.2 to +0.9 eV for Co (at most 0.3%), and no other element was tested. A distance between such a line and another element's has that error too, and shifts between like compounds should be surer. On the molecules by which we chose the PAW files, r²SCAN's shifts differed on average from those of all-electron PySCF, whose whole core relaxes, by 0.15 eV for Al (6%; 6 molecules; 0.09 eV in the final-state part alone), 0.04 eV for N (1%; 8 molecules; 0.02 eV in the final-state part alone), 0.05 eV for C (1%; 10 molecules; 0.03 eV in the final-state part alone), 0.04 eV for Hf (2%; 3 molecules; 0.25 eV in the final-state part alone) and 0.03 eV for O (2%; 8 molecules; 0.05 eV in the final-state part alone). In tests on a few insulators and semiconductors, a line moved by 0.03 eV on average and 0.16 at most with the holes twice as far apart, at the same coverage (21 holes, in PBEsol); by 0.03 eV on average and 0.10 at most with a thicker slab (9 holes, in PBEsol); by 0.01 eV on average and 0.08 at most with a finer k-mesh (15 holes, in PBEsol); by 0.03 eV on average and 0.13 at most with a cutoff of 600 eV and exact projectors (9 holes, in r²SCAN). Between our thin slabs of one compound, the distance of the substrate's own lines from each other varies by up to about 0.4 eV (0.7 in SrTiO₃). No shift of a surface species from a free molecule was checked against measurements, and such a one also has the error of the face's vacuum level. The lines are for this coverage, and include the field of the species in the other cells. In three PBEsol tests outside metals, a quarter of the coverage moved a line by 0.14 to 0.37 eV, or 14 to 27% of the species' change to the vacuum level. A line also depends on its structure: bonds 0.02 Å shorter moved one molecule's Hf 4f by 0.22 eV.", "substrate": {"about": "Its own lines are of a hole on one atom near the clean slab's middle, which is only 6 Å under its outermost atoms, moved by their initial-state shifts to the mean of that element's atoms there.", "binding_energy_eV": {"Hf 4f7/2": {"r²SCAN": 20.53, "HSE06": 20.5, "PBEsol": 20.19}, "O 1s": {"r²SCAN": 534.35, "HSE06": 534.35, "PBEsol": 534.51}}, "standard_deviation_of_those_atoms'_levels_in_r²SCAN_eV": {"Hf": 0.2, "O": 0.3}, "electronic_permittivity_in_the_slab's_middle_in_r²SCAN": 4.4, "change_of_the_vacuum_level_from_the_clean_face's_in_r²SCAN_eV": -0.85}, "lines": [{"line": "Al 2p3/2", "atom": "Al1", "which_is": "Al in C6H19AlN3, bonded to 3 N, and to O of the surface", "atoms_like_it_with_itself": 1, "bond_lengths_ang": {"N": [1.79, 1.88, 1.96], "surface O": [1.74]}, "height_over_the_clean_face's_outermost_heavy_atom_ang": 1.4, "binding_energy_eV": {"r²SCAN": 78.72, "HSE06": 78.73, "PBEsol": 78.51}, "shifts": [{"from": "free Al(NMe2)3's Al bonded to 3 N", "eV": {"r²SCAN": 0.05, "HSE06": 0.05, "PBEsol": -0.05}, "initial-state_part_in_r²SCAN_eV": 0.87, "final-state_part_in_r²SCAN_eV": -0.82}], "in_r²SCAN": {"bader_charge_without_and_with_the_hole_e": [2.42, 2.79], "species'_gain_of_bader_electrons_with_the_hole": 0.19, "correction_for_the_hole's_images_already_included_eV": 3.19}}, {"line": "N 1s", "atom": "N2", "which_is": "N in C6H19AlN3, bonded to 2 C and Al, and to Hf of the surface", "atoms_like_it_with_itself": 1, "bond_lengths_ang": {"C": [1.46, 1.47], "Al": [1.88], "surface Hf": [2.52]}, "height_over_the_clean_face's_outermost_heavy_atom_ang": 0.9, "binding_energy_eV": {"r²SCAN": 403.6, "HSE06": 403.7, "PBEsol": 403.7}, "shifts": [{"from": "free Al(NMe2)3's N bonded to 2 C and Al", "eV": {"r²SCAN": 0.17, "HSE06": 0.25, "PBEsol": 0.1}, "initial-state_part_in_r²SCAN_eV": 1.19, "final-state_part_in_r²SCAN_eV": -1.02}], "in_r²SCAN": {"bader_charge_without_and_with_the_hole_e": [-1.43, -1.27], "species'_gain_of_bader_electrons_with_the_hole": 0.15, "correction_for_the_hole's_images_already_included_eV": 3.13}}, {"line": "C 1s", "atom": "C3", "which_is": "C in C6H19AlN3, bonded to 3 H and N", "atoms_like_it_with_itself": 6, "bond_lengths_ang": {"H": [1.09, 1.1, 1.1], "N": [1.47]}, "height_over_the_clean_face's_outermost_heavy_atom_ang": 1.6, "binding_energy_eV": {"r²SCAN": 290.92, "HSE06": 291.0, "PBEsol": 290.82}, "shifts": [{"from": "free Al(NMe2)3's C bonded to 3 H and N", "eV": {"r²SCAN": -0.13, "HSE06": -0.06, "PBEsol": -0.22}, "initial-state_part_in_r²SCAN_eV": 0.89, "final-state_part_in_r²SCAN_eV": -1.02}], "in_r²SCAN": {"bader_charge_without_and_with_the_hole_e": [0.33, -0.79], "species'_gain_of_bader_electrons_with_the_hole": 0.11, "range_of_the_like_atoms'_initial-state_shifts_from_this_one_eV": [-0.24, 0.6], "correction_for_the_hole's_images_already_included_eV": 3.18}}, {"line": "N 1s", "atom": "N4", "which_is": "N in C6H19AlN3, bonded to H, 2 C and Al", "atoms_like_it_with_itself": 1, "bond_lengths_ang": {"H": [1.05], "C": [1.47, 1.48], "Al": [1.96]}, "hydrogen_bonds": ["donated to O, 1.65 Å from the H"], "height_over_the_clean_face's_outermost_heavy_atom_ang": 0.9, "binding_energy_eV": {"r²SCAN": 405.29, "HSE06": 405.43, "PBEsol": 405.3}, "shifts": [{"from": "free Al(NMe2)3's N bonded to 2 C and Al", "eV": {"r²SCAN": 1.86, "HSE06": 1.98, "PBEsol": 1.71}, "initial-state_part_in_r²SCAN_eV": 2.51, "final-state_part_in_r²SCAN_eV": -0.65}], "in_r²SCAN": {"bader_charge_without_and_with_the_hole_e": [-1.37, -1.29], "species'_gain_of_bader_electrons_with_the_hole": 0.13, "correction_for_the_hole's_images_already_included_eV": 3.13}}, {"line": "N 1s", "atom": "N5", "which_is": "N in C6H19AlN3, bonded to 2 C and Al", "atoms_like_it_with_itself": 1, "bond_lengths_ang": {"C": [1.44, 1.44], "Al": [1.79]}, "height_over_the_clean_face's_outermost_heavy_atom_ang": 3.0, "binding_energy_eV": {"r²SCAN": 403.21, "HSE06": 403.28, "PBEsol": 403.3}, "shifts": [{"from": "free Al(NMe2)3's N bonded to 2 C and Al", "eV": {"r²SCAN": -0.23, "HSE06": -0.17, "PBEsol": -0.3}, "initial-state_part_in_r²SCAN_eV": 0.37, "final-state_part_in_r²SCAN_eV": -0.6}], "in_r²SCAN": {"bader_charge_without_and_with_the_hole_e": [-1.5, -1.3], "species'_gain_of_bader_electrons_with_the_hole": 0.1, "correction_for_the_hole's_images_already_included_eV": 3.39}}, {"line": "Hf 4f7/2", "atom": "Hf6", "which_is": "surface Hf bonded to 6 O, and to N of the species", "atoms_like_it_with_itself": 1, "bond_lengths_ang": {"O": [2.02, 2.05, 2.1, 2.2, 2.22, 2.24], "species N": [2.52]}, "height_over_the_clean_face's_outermost_heavy_atom_ang": -1.5, "binding_energy_eV": {"r²SCAN": 21.11, "HSE06": 21.12, "PBEsol": 20.71}, "shifts": [{"from": "the substrate's own line", "eV": {"r²SCAN": 0.58, "HSE06": 0.62, "PBEsol": 0.52}, "initial-state_part_in_r²SCAN_eV": 0.44, "final-state_part_in_r²SCAN_eV": 0.14}], "in_r²SCAN": {"bader_charge_without_and_with_the_hole_e": [2.63, 2.75], "correction_for_the_hole's_images_already_included_eV": 2.83}}, {"line": "O 1s", "atom": "O7", "which_is": "surface O bonded to H and Hf, and to Al of the species", "atoms_like_it_with_itself": 1, "bond_lengths_ang": {"H": [1.01], "Hf": [2.2], "species Al": [1.74]}, "hydrogen_bonds": ["donated to O, 1.51 Å from the H"], "height_over_the_clean_face's_outermost_heavy_atom_ang": 0.0, "binding_energy_eV": {"r²SCAN": 536.43, "HSE06": 536.43, "PBEsol": 536.4}, "shifts": [{"from": "the substrate's own line", "eV": {"r²SCAN": 2.09, "HSE06": 2.08, "PBEsol": 1.89}, "initial-state_part_in_r²SCAN_eV": 0.92, "final-state_part_in_r²SCAN_eV": 1.17}], "in_r²SCAN": {"bader_charge_without_and_with_the_hole_e": [-1.49, -0.86], "correction_for_the_hole's_images_already_included_eV": 3.0}}, {"line": "O 1s", "atom": "O8", "which_is": "surface O bonded to 2 Hf", "atoms_like_it_with_itself": 1, "bond_lengths_ang": {"Hf": [2.0, 2.02]}, "hydrogen_bonds": ["accepted from N, 1.65 Å from the H"], "height_over_the_clean_face's_outermost_heavy_atom_ang": -1.3, "binding_energy_eV": {"r²SCAN": 534.31, "HSE06": 534.3, "PBEsol": 534.45}, "shifts": [{"from": "the substrate's own line", "eV": {"r²SCAN": -0.04, "HSE06": -0.05, "PBEsol": -0.06}, "initial-state_part_in_r²SCAN_eV": -0.09, "final-state_part_in_r²SCAN_eV": 0.05}], "in_r²SCAN": {"bader_charge_without_and_with_the_hole_e": [-1.28, -0.77], "correction_for_the_hole's_images_already_included_eV": 2.82}}, {"line": "O 1s", "atom": "O9", "which_is": "surface O bonded to 3 Hf", "atoms_like_it_with_itself": 1, "bond_lengths_ang": {"Hf": [1.97, 2.08, 2.23]}, "height_over_the_clean_face's_outermost_heavy_atom_ang": -3.8, "binding_energy_eV": {"r²SCAN": 534.34, "HSE06": 534.34, "PBEsol": 534.47}, "shifts": [{"from": "the substrate's own line", "eV": {"r²SCAN": -0.01, "HSE06": -0.01, "PBEsol": -0.04}, "initial-state_part_in_r²SCAN_eV": -0.07, "final-state_part_in_r²SCAN_eV": 0.06}], "in_r²SCAN": {"bader_charge_without_and_with_the_hole_e": [-1.28, -0.78], "correction_for_the_hole's_images_already_included_eV": 2.61}}], "agreement_of_the_functionals": {"shifts_whose_sign_they_agree_on": 5, "shifts_whose_sign_they_disagree_on": 0, "other_shifts_within_0.1_eV_of_zero_in_one_or_more": 4, "their_mean_span": "0.13 eV, or 22% of the shifts' mean size"}, "clean_face's_top_atoms'_binding_energies_in_r²SCAN_eV": ["O bonded to H and 2 Hf, 2.6 Å deep: 535.39", "O bonded to H and 2 Hf, 1.3 Å deep: 536.52", "Hf bonded to 6 O, 3.3 Å deep: 20.79", "O bonded to H and Hf, 1.5 Å deep: 535.20", "Hf bonded to 7 O, 3.3 Å deep: 20.74", "O bonded to 3 Hf, 3.4 Å deep: 534.43", "O bonded to 4 Hf, 3.5 Å deep: 533.94", "O bonded to 4 Hf, 3.2 Å deep: 534.44"], "structure": {"about": "In Å, with z along the outward normal. The atoms with lines are numbered, and the rest of the species and the slab's nearest atoms follow.", "cell_ang": [[11.045, 0.0, 0.0], [-0.301, 10.819, 0.0], [0.0, 0.0, 28.0]], "atoms": ["Al1 0.00 0.00 0.00", "N2 -1.16 -1.41 -0.46", "C3 -0.72 -2.64 0.21", "N4 -0.87 1.70 -0.42", "N5 0.70 0.05 1.65", "Hf6 -0.31 -1.22 -2.83", "O7 1.05 -0.29 -1.36", "O8 -1.46 0.43 -2.65", "O9 -0.57 -3.53 -5.19", "H -1.27 1.44 -1.36", "C 2.11 0.18 1.93", "C -0.09 -0.13 2.84", "H 2.50 -0.71 2.47", "H 2.69 0.28 1.01", "H 2.33 1.05 2.56", "H -1.15 -0.24 2.59", "H 0.00 0.72 3.53", "H 0.21 -1.03 3.40", "C -1.93 2.18 0.48", "C 0.16 2.74 -0.63", "H -2.36 3.11 0.09", "H -1.51 2.36 1.47", "H -2.72 1.43 0.55", "H 0.63 2.99 0.32", "H 0.92 2.35 -1.31", "H -0.28 3.63 -1.08", "C -2.61 -1.27 -0.34", "H -2.92 -1.15 0.71", "H -3.13 -2.16 -0.71", "H -2.96 -0.42 -0.93", "H 0.36 -2.75 0.14", "H -1.16 -3.53 -0.26", "H -1.01 -2.65 1.27", "H 1.79 0.27 -1.75", "H -2.20 -3.07 -2.05", "Hf 0.38 -4.69 -3.91", "Hf -2.42 0.57 -4.41", "O -1.14 -1.09 -4.70", "Hf -2.51 -2.91 -4.79", "O 1.38 -0.65 -3.96", "H 1.84 -7.01 -2.77", "O -1.64 -2.99 -2.83", "Hf -0.36 -2.28 -7.02", "O 0.88 -3.09 -2.55", "O -1.04 -6.18 -3.11", "O 2.75 1.12 -2.56", "H 1.24 -1.12 -4.85", "O -0.12 -4.15 -7.78", "O -2.34 -2.18 -6.72", "H -1.80 -5.86 -2.60", "H 1.83 -2.89 -2.57", "O 1.41 -1.89 -6.21", "O 0.10 -6.20 -5.27", "O -2.88 -5.01 -4.73", "O 2.11 -4.32 -4.82", "H 3.50 1.56 -2.15", "O -3.60 -1.24 -4.00"]}, "run_times": ["the ground state of a slab in VASP, in PBEsol and then r²SCAN and then HSE06, with its answer to a field (133 atoms): 3,436 s on 16 vCPUs (AMD EPYC).", "a core hole of a slab in VASP, in PBEsol and then r²SCAN and then HSE06, 9 runs (133 atoms): 1,319 to 2,646 s each on 16 vCPUs (AMD EPYC, Intel Xeon)."]}